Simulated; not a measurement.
{"formula": "Ti2Ni2GaSb", "space_group": "I-42d", "property": "point defect", "of": {"defect": "C on Sb's site"}, "method": {"name": "r²SCAN supercell at one k-point, searched from several starting structures in PBEsol, corrected for its size, and set against HSE06's band edges", "program": "VASP 6.6.1, with our DFT code for the band edges and the permittivity, and pydefect 0.10.1 for the correction", "known_error": "Twenty-four acceptors' levels were 0.26 eV from measured ones on average, and mostly too deep; formation energies were 0.5 eV off for Schottky and Frenkel pairs, nearly all in halides, and a like calculation of neutral oxygen vacancies was 0.8 eV off."}, "notes": ["Charges from +1 to −1 were calculated, in a supercell of 60 atoms whose images lie 10.8 Å apart. There, at one mean-value k-point, away from Γ, VASP relaxed nine defect structures with PBEsol, and then, with r²SCAN, the best at each charge that the defect held. A relaxation stops, often at its first step in the second functional, once it is predicted to gain under 4 meV more in the first or 8 meV in the second, and that gain is counted. One that runs out of steps may have up to 50 meV left. The size correction (after Kumagai and Oba) uses a static permittivity of 28 to 29 by axis.", "This method has missed carriers that trap themselves on low-spin Co in its oxides, so it may miss one on Ni here, and a level near a band edge may in truth be deeper.", "The remaining notes are on the crystal's structure and ground state.", "In an intermetallic compound, boride, carbide or silicide of a transition metal, the gap in r²SCAN can be too wide as well as too narrow."], "caution": "Some of these results are doubtful; see the notes after them.", "structure": {"cell": {"a": 5.783, "c": 11.537}, "sites": [["Ti", "8c", 0, 0, 0.2422], ["Ni", "8d", 0.2453, 0.25, 0.125], ["Ga", "4a", 0, 0, 0], ["Sb", "4b", 0, 0, 0.5]], "relaxed_in": "r²SCAN", "starting_structure": "a calculated one from the Open Quantum Materials Database"}, "values": {"host_band_gap_eV": 0.71, "stable_charges": [1, -1], "further_charges_may_be_stable": true, "transition_levels": [{"charges": "+1/-1", "above_valence_band_eV": null, "below_conduction_band_eV": null}], "formation_energy_with_fermi_level_at_valence_band_top_eV": {"+1": null, "0": 5.03, "-1": 5.19}, "formation_energy_with_fermi_level_in_mid_gap_eV": 4.83, "growth_for_these_energies": {"favours_the_defect": "most", "chemical_potentials_from_elements_at_0_K_eV": {"C": -0.97, "Sb": -0.69}, "in_equilibrium_with": ["solid Ni₂TiGa from the Materials Project", "solid Ti₃Ni₄Sb₄ from OQMD", "solid Ti₆C₅ from Alexandria", "solid Ti₄GaC₃ from the Materials Project"]}, "capture_of_a_carrier": {"charge_before": 0, "captures": "electron", "zero_phonon_line_eV": 0.55, "relaxation_energy_eV": 0.36, "mean_phonon_energy_meV": 20, "huang_rhys_factor": 17.6, "classical_barrier_to_nonradiative_capture_eV": 0.03, "emission_peak_if_radiative_eV": null, "emission_width_at_300_K_eV": null}}, "ground_state": {"method": "r²SCAN", "program": "our DFT code", "energy_above_hull_meV_per_atom": 0, "magnetic_order": "none"}, "notes_on_the_results": {"notes": ["Aligned by the mean electrostatic potential, HSE06's valence-band top lies 0.16 eV below r²SCAN's, and its conduction-band bottom 0.06 eV below r²SCAN's, whose gap is 0.61 eV with the supercell's settings. These values leave out spin–orbit coupling, which hardly changes the ground state's gap. Unless it is said below, a deep level stays put while those edges move, so its depth changes by that edge's shift.", "At a charge of −1, it has 4 Ni at 2.32 to 2.36 Å and 6 Ti at 2.69 to 2.86 Å, where Sb had 4 Ni at 2.52 Å and 6 Ti at 2.89 to 2.97 Å. At a charge of +1, it has 3 Ni at 2.05 to 2.12 Å and 3 Ti at 2.41 to 2.51 Å, where Sb had 4 Ni at 2.52 Å and 6 Ti at 2.89 to 2.97 Å (of which 3 Ti are now 3.28 to 3.48 Å away and 1 Ni is now 3.22 Å away), and lies 0.7 Å off the site.", "At a charge of 0 the defect can capture an electron from the conduction-band bottom, which frees 0.55 eV. The atoms then move, by 3.5 amu^½ Å in mass-weighted distance, and give 0.36 eV to phonons, so the emission peaks at 0.19 eV. Of that relaxation, 0.03 eV is the correction for the cell's size, mostly for the ions' polarisation beyond it. The motion and its forces are only those within the cell. By the forces that set off that motion, the phonons' mean energy is 20 meV, and so the Huang–Rhys factor is 18. That makes the band 0.20 eV wide at half its height in the cold, and 0.33 eV at 300 K. The two states' parabolas cross 0.03 eV up, which is the classical barrier to capture without light. Any error in HSE06's gap passes into these energies. This capture is at the level (0/−1), 0.17 eV above the valence-band top and 0.55 eV below the conduction-band bottom. That isn't among the levels above, since the state at a charge of 0 misses being stable by 0.02 eV where it comes nearest. In that state, with one unpaired electron and 66% of the atoms' spin on four Ti, it has 3 Ni at 2.10 to 2.15 Å and 3 Ti at 2.42 to 2.53 Å, where Sb had 4 Ni at 2.52 Å and 6 Ti at 2.89 to 2.97 Å (of which 3 Ti are now 3.19 to 3.35 Å away and 1 Ni is now 3.19 Å away), and lies 0.6 Å off the site. Stiff modes rule the phonons' mean energy, so the Huang–Rhys factor is a lower bound. By these energies so much of what the capture frees goes to phonons that it would hardly give light, so its peak and width are only for information. In our tests in GaN, this method's emission peaks were 0.15 to 0.9 eV too low.", "These numbers aren't settled, and are only for information. With the Fermi level at the valence-band top, the formation energy came out at 4.83 eV at a charge of +1. Counted from the valence-band top, the runs put the level (+1/−1) at 0.18 eV.", "The energy at a charge of +1 and the levels beside it aren't settled, since they turn on whether one of its orbitals shifts with a band edge from r²SCAN to HSE06. Only the nearest neighbours are listed, so longer bonds may be left out."]}, "run_times": {"this_property": ["Our DFT code, r²SCAN single point (12 atoms, 75 k-points): 10 s on 4 vCPUs (AMD EPYC).", "Our DFT code, HSE06 single point with band energies (12 atoms, 75 k-points, bands at 2 k-points): 1.9 min on 16 vCPUs (AMD EPYC).", "Our DFT code, r²SCAN single point with band energies (12 atoms, 5×5×5 k-mesh, bands at 4 k-points): 13 s on 4 vCPUs (AMD EPYC).", "Our DFT code, r²SCAN DFPT Γ-point phonons, permittivity and Born charges with their ground state (12 atoms, 200 k-points, further k-points of its own for the field's response): 89 s on 16 vCPUs (AMD EPYC).", "pydefect, finite-size charge corrections, 10 runs: 2 to 3 s each on 4 vCPUs (AMD EPYC), summing to 21 s.", "Its runs, timed or not, include those on the perfect crystal, and any on an element, but not those behind its hull of competing phases."]}}